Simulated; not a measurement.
{"material": "W(110) on W₂C(111) (ζ-Fe₂N structure)", "family": "metal films on conducting carbides and nitrides", "design": {"metal": "W(110)", "substrate": "W2C(111)"}, "interface": "W(110) on W₂C(111) (ζ-Fe₂N structure)", "metal_structure": "bcc", "model": "A clean film on a clean face, at 0 K. It is strained to a common cell with at least six of its atoms to a layer, and never to a smaller one or a multiple of that, even where the two lattices match, so it usually meets the face at many different sites. The work of adhesion is the work to part them, or twice the metal's surface energy if that is less. The contact angle follows from it by the Young–Dupré equation.", "method": "r²SCAN+rVV10 with PAW at 450 eV, in the DFT code. The learned potential PET-MAD searched for the face's reconstruction and the film's placing, and DFT relaxed the lowest that it found, with the ceramic's lower half held and the film's outer layers rigid. There is no dipole correction. Each material's crystal and surface energy, and an insulator's band edges, were calculated once beforehand, and aren't among this design's timed runs.", "check_against_measurements": {"summary": "The work of adhesion was compared with published wetting, mostly read at second hand (Samsonov 1980, Xiao 1996, Nicholas 1998, Frage 2002, and others). Nearly all is of liquid drops, whose works were divided by 0.78, the median ratio of the liquids' measured tensions to the calculated surface energies. Only six pairs on these crystals were scored, too few for a verdict. Changes between Ag, Cu, Co and Ni on TiN were 0.89 J/m² off, against 1.68 for predicting none. The one change of substrate was 2.7 J/m² off, against a single doubtful angle for Co on ZrN, so the least change is supported only for a change of metal. On TiN and TiC, Ag, Cu, Co and Sn came out 0.5 to 1.2 J/m² too high. Pairs that reacted in the laboratory or were disputed were left out, though some are allowed here, such as Co on TiC. The angle was not scored, and the height is unchecked. Those six are all on the rock salt structure. Two that were found later, Cu on Mo₂C and Ag on Ti₂SnC, were missed by 0.1 and 0.2 J/m². The second was calculated to wet fully, so its value is just twice silver's surface energy. The other structures are unchecked, as are films of Sb, Bi and compounds.", "properties": {"work of adhesion": {"bar": "missed, with an error in a change of 1.30 J/m² where at most 0.45 was allowed, on 4 independent changes where 8 were needed", "least_change_taken_as_resolved": "1.5 J/m²"}}}, "work_of_adhesion_J_per_m2": 4.76, "work_to_part_J_per_m2": 4.76, "work_to_part_before_sides_relax_J_per_m2": 6.57, "work_to_part_by_PET_MAD_J_per_m2": 4.37, "given_back_as_sides_relax_J_per_m2": {"film": 1.31, "ceramic": 0.5}, "contact_angle_degrees": 78, "metal_surface_energy_J_per_m2": 3.91, "ceramic_surface_energy_mean_of_both_faces_J_per_m2": 3.06, "first_layer_above_highest_ceramic_atom_angstrom": 1.63, "first_layer_to_nearest_ceramic_atom": {"W–W": {"least_angstrom": 2.49, "mean_angstrom": 2.75, "film_atoms": 7, "film_atoms_near_the_least": 5, "near_means_within_angstrom": 0.35}, "W–C": {"least_angstrom": 2.15, "mean_angstrom": 2.78, "film_atoms": 7, "film_atoms_near_the_least": 4, "near_means_within_angstrom": 0.35}}, "in_the_top_angstrom_of_a_cell_of_the_bare_face": "3 W and 3 C", "area_angstrom2": 49.1, "film_principal_strains": [0.0225, -0.0299], "angle_as_laid_between_film_shortest_in_plane_bond_and_face_shortest_repeat_degrees": 21.4, "k_mesh": [4, 4, 1], "crystals": ["W₂C is indexed in Pbcn, with a = 4.710 Å, b = 6.064 Å, c = 5.195 Å, as DFT relaxed it. It started from the Materials Project's entry mp-2034, which PET-MAD relaxed first."], "structure_relaxed_by_PET_MAD": {"cell_angstrom": [[7.013, 0.0, 0.0], [-3.164, 6.997, 0.0], [0.0, 0.0, 27.609]], "elements": ["W", "W", "C", "C", "W", "W", "C", "C", "W", "W", "W", "W", "W", "W", "C", "C", "W", "W", "C", "C", "W", "W", "W", "W", "W", "W", "C", "C", "W", "W", "C", "C", "W", "W", "W", "W", "W", "W", "W", "W", "W", "W", "W", "W", "W", "W", "W", "W", "W", "W", "W", "W", "W", "W", "W", "W", "W", "W", "W", "W", "W", "W", "W", "W"], "positions_angstrom": [[0.336, 6.706, 5.623], [2.642, 4.711, 5.773], [2.204, 1.266, 5.622], [0.563, 4.571, 5.5], [-1.43, 4.457, 6.158], [0.819, 2.601, 6.373], [4.114, 6.001, 6.308], [5.733, 2.38, 6.342], [3.662, 2.369, 6.717], [5.795, 0.372, 6.924], [1.677, 0.063, 7.44], [0.806, 5.139, 7.73], [3.631, 4.931, 8.267], [-1.152, 3.022, 8.517], [3.779, 2.855, 8.732], [2.195, 6.405, 8.719], [1.697, 2.727, 8.983], [3.946, 0.824, 9.302], [0.277, 4.201, 9.532], [1.859, 0.703, 9.532], [-0.224, 0.576, 9.717], [-1.193, 5.624, 10.01], [1.758, 5.346, 10.558], [3.906, 3.519, 10.735], [-0.203, 3.225, 11.281], [1.996, 1.229, 11.563], [-0.099, 1.043, 11.678], [-0.022, 3.96, 13.525], [4.836, 0.964, 11.987], [3.973, 6.104, 12.704], [3.409, 2.396, 12.546], [1.868, 5.998, 12.696], [-0.223, 5.85, 12.616], [2.041, 3.928, 12.976], [4.929, 3.584, 13.296], [0.134, 1.814, 13.554], [4.228, 7.304, 15.522], [6.805, 8.469, 14.456], [4.834, 10.376, 15.5], [2.933, 12.352, 15.259], [2.172, 9.244, 15.568], [7.354, 11.411, 15.424], [8.693, 6.406, 14.852], [3.913, 5.839, 17.665], [6.479, 6.878, 17.539], [4.529, 8.859, 17.69], [2.626, 10.866, 17.645], [8.994, 7.808, 17.668], [7.065, 9.821, 17.604], [5.174, 11.893, 17.588], [4.217, 7.351, 19.873], [6.77, 8.351, 19.873], [4.864, 10.35, 19.873], [2.959, 12.349, 19.873], [2.311, 9.35, 19.873], [7.418, 11.349, 19.873], [8.676, 6.352, 19.873], [3.893, 5.852, 22.109], [6.446, 6.852, 22.109], [4.541, 8.851, 22.109], [2.635, 10.85, 22.109], [9.0, 7.851, 22.109], [7.094, 9.85, 22.109], [5.188, 11.849, 22.109]]}, "structure_relaxed_by_DFT": {"cell_angstrom": [[7.013, 0.0, 0.0], [-3.164, 6.997, 0.0], [0.0, 0.0, 27.609]], "elements": ["W", "W", "C", "C", "W", "W", "C", "C", "W", "W", "W", "W", "W", "W", "C", "C", "W", "W", "C", "C", "W", "W", "W", "W", "W", "W", "C", "C", "W", "W", "C", "C", "W", "W", "W", "W", "W", "W", "W", "W", "W", "W", "W", "W", "W", "W", "W", "W", "W", "W", "W", "W", "W", "W", "W", "W", "W", "W", "W", "W", "W", "W", "W", "W"], "positions_angstrom": [[0.336, 6.706, 5.623], [2.642, 4.711, 5.773], [2.204, 1.266, 5.622], [0.563, 4.571, 5.5], [-1.43, 4.457, 6.158], [0.819, 2.601, 6.373], [4.114, 6.001, 6.308], [5.733, 2.38, 6.342], [3.662, 2.369, 6.717], [5.795, 0.372, 6.924], [1.677, 0.063, 7.44], [0.806, 5.139, 7.73], [3.631, 4.931, 8.267], [-1.152, 3.022, 8.517], [3.779, 2.855, 8.732], [2.195, 6.405, 8.719], [1.697, 2.727, 8.983], [3.946, 0.824, 9.302], [0.277, 4.201, 9.532], [1.859, 0.703, 9.532], [-0.234, 0.613, 9.689], [-1.182, 5.616, 10.062], [1.782, 5.334, 10.546], [3.926, 3.53, 10.718], [-0.161, 3.211, 11.273], [2.012, 1.216, 11.544], [-0.084, 1.031, 11.665], [-0.009, 3.982, 13.594], [4.851, 0.959, 11.964], [3.98, 6.124, 12.781], [3.409, 2.373, 12.542], [1.888, 6.018, 12.722], [-0.2, 5.843, 12.597], [2.052, 3.941, 12.955], [4.949, 3.568, 13.251], [0.178, 1.824, 13.536], [4.18, 7.29, 15.495], [6.785, 8.448, 14.43], [4.827, 10.339, 15.503], [2.9, 12.346, 15.244], [2.152, 9.253, 15.533], [7.335, 11.376, 15.407], [8.687, 6.36, 14.98], [3.876, 5.822, 17.615], [6.438, 6.858, 17.51], [4.511, 8.83, 17.656], [2.6, 10.847, 17.602], [8.958, 7.797, 17.618], [7.038, 9.809, 17.583], [5.142, 11.879, 17.562], [4.188, 7.34, 19.839], [6.742, 8.34, 19.839], [4.836, 10.339, 19.839], [2.93, 12.338, 19.839], [2.283, 9.34, 19.839], [7.39, 11.338, 19.839], [8.648, 6.341, 19.839], [3.865, 5.841, 22.074], [6.418, 6.841, 22.074], [4.512, 8.84, 22.074], [2.607, 10.839, 22.074], [8.972, 7.84, 22.074], [7.066, 9.839, 22.074], [5.16, 11.838, 22.074]]}, "run_times": ["search of a film's placings with PET-MAD (64 atoms): 87 s on 16 vCPUs (AMD EPYC).", "r²SCAN+rVV10 relaxation of a slab, 5 runs (28 to 64 atoms): 40 to 538 s each on 16 vCPUs (AMD EPYC, Intel Xeon)."]}